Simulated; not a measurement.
{"formula": "K3IrO5", "space_group": "P3_121", "property": "refractive index and optical absorption", "method": {"name": "r²SCAN by independent particles, moved to HSE06's gap, without excitons, local fields, phonons or spin–orbit coupling", "program": "dft", "known_error": "We have no test on magnets, and in our tests on 54 other crystals with direct gaps over 1.2 eV, it missed the refractive index measured below the gap by 3% on average."}, "notes": ["Spin–orbit coupling, which is left out, may change the gap and this spectrum.", "The onsets share the error of HSE06's gap. In our one test on a magnet of a 4d or 5d metal HSE06's gap was about 2 eV wider than the measured one, and in 44 magnetic insulators of 3d metals it missed by 0.7 eV on average.", "The remaining notes are on the crystal's structure and ground state.", "With spin–orbit coupling a gap in r²SCAN is usually too narrow, so it needn't be nearer the real one than the gap without.", "The magnetic orders were compared without spin–orbit coupling, which is strong on Ir, and can change which is lowest.", "r²SCAN can choose the wrong magnetic order, or give one to a crystal that really has none."], "caution": "Some of these results are doubtful; see the notes after them.", "values": {"refractive_index_at_long_wavelengths": 1.99, "electronic_permittivity": 3.97, "refractive_index_at_589_nm": 2.21, "refractive_index_at_589_nm_by_polarisation": {"across c": 2.24, "along c": 2.16}, "birefringence_at_long_wavelengths": 0.042, "birefringence_at_589_nm": 0.113, "abbe_number": null, "onset_of_direct_absorption_at_1_per_μm_eV": 2.29, "onset_above_band_gap_eV": 0.09, "onset_of_direct_absorption_at_10_per_μm_eV": 2.41, "direct_absorption_at_589_nm_per_μm": 0, "efficiency_of_an_ideal_solar_cell_0.5_μm_thick_by_direct_absorption_percent": 11.5}, "structure": {"cell": {"a": 6.1, "c": 14.479}, "sites": [["K", "3a", 0.2815, 0, "1/3"], ["K", "6c", 0.0883, 0.3739, 0.9162], ["Ir", "3b", 0.3807, 0, "5/6"], ["O", "3b", 0.6767, 0, "5/6"], ["O", "6c", 0.1538, 0.8473, 0.9245], ["O", "6c", 0.2249, 0.6946, 0.7646]], "relaxed_in": "r²SCAN", "starting_structure": "a guess, made by putting other elements into another crystal's structure, and relaxing or resizing it with learned potentials"}, "ground_state": {"method": "r²SCAN", "program": "dft", "energy_above_hull_meV_per_atom": 0, "magnetic_order": "antiferromagnetic"}, "notes_on_the_results": {"notes": ["Every transition is moved up by 1.22 eV, which makes the least direct gap 2.24 eV, as in HSE06. The band gap in HSE06 is 2.20 eV, and without phonons nothing is absorbed between the two.", "The transition across r²SCAN's least direct gap is forbidden or nearly so: its Kane energy 2|p|²/m is under 0.01 eV. The first transition at that point whose mean Kane energy is 1 eV or more lies 1.29 eV higher.", "The polarisations' onsets lie close together: their spread, from where one reaches 1 per μm to where all do, is 0.02 eV.", "Up to 9 eV, the mean ε₂, smoothed by 0.1 eV, has 8 peaks, of which the lowest in energy and the most prominent are 1.5 at 2.5 eV, 11 at 3.5 eV, 4.9 at 6.8 eV and 4.6 at 8.3 eV.", "The mean index doesn't rise from 656 nm to 486, where it is 2.14 and 1.92, so it has no Abbe number.", "Sunlight (AM1.5G) offers 10.6 mA/cm² above the band gap of 2.20 eV, of which a film 500 nm thick on a mirror, with no reflection at its front, absorbs 6.6. With only the radiative loss of a perfect absorber with that gap, a film's efficiency would be 11.5%. That is as uncertain as the absorption near the edge.", "The shift exceeds the gap that it corrects, so the strength of the absorption near the edge is uncertain. Where that absorption is strong, the index is uncertain too, even at long wavelengths. In a magnet one shift for all transitions is crude, and those within an ion's own shell, which colour many such crystals, are missing. If p, d or f levels of Ir form a band edge, spin–orbit coupling mixes them, which can brighten a weak or forbidden transition, though not one that parity forbids.", "The order of its spins splits polarisations that the given structure makes alike, so the spread of the onsets is unsure, and the birefringence may owe something to that order.", "The remaining notes are on the crystal's structure and ground state.", "The ground state's band edges weren't searched for again with spin–orbit coupling, so its gap with that may be too wide.", "Without a U, the gap in r²SCAN of a compound with moments on an open d shell can be several times too narrow."]}, "run_times": {"this_property": ["HSE06 single point with band energies (54 atoms, 8 k-points, bands at 4 k-points, spin-polarised): 2.8 min on 32 vCPUs (Intel Xeon).", "r²SCAN single point with independent-particle optics (54 atoms, 54 k-points, 438 bands, k·p interpolation between the k-points, spin-polarised): 9.5 min on 16 vCPUs (Intel Xeon).", "r²SCAN single point with independent-particle optics (54 atoms, 54 k-points, 1 k-point for the optics, 102 empty bands, spin-polarised): 7.5 min on 16 vCPUs (Intel Xeon).", "Together these used 6.0 vCPU-hours."]}}